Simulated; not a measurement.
{"formula": "Ba2HoInS5", "space_group": "Cmc2_1", "property": "effective masses", "method": {"name": "r²SCAN+rVV10 without spin–orbit coupling or phonons, as the bare bands' conductivity masses, averaged over each edge's carriers at 300 K", "program": "Our DFT code and BoltzTraP2 26.3.1", "known_error": "We have no test with 4f electrons in the core, and in our tests against HSE06 with spin–orbit coupling, r²SCAN's mean masses were 8% off for the electrons of 12 semiconductors and 13% off for the holes of nine, which were mostly too light."}, "notes": ["A carrier's mass is the harmonic mean over directions.", "The distance to the next band is the least at one k-point, among the states within 0.1 eV of the edge.", "Spin–orbit coupling on its heavy atoms can change the masses markedly.", "Real 4f levels, which are left out, can lie within the gap, and then take the place of a band edge.", "The remaining notes are on the crystal's structure and ground state.", "Ho is calculated as trivalent, with its 4f electrons held in the core, so their moment and levels are left out. Its PAW file is pslibrary's, regenerated with an added f projector that was set by agreement with VASP.", "The gap in r²SCAN+rVV10 is usually too narrow, but the 4f levels that are left out, above all Pr's and Tb's, can really lie inside a wide gap, and make the real one narrower still."], "structure": {"cell": {"a": 4.106, "b": 17.964, "c": 12.869}, "sites": [["Ba", "4a", 0, 0.1154, 0], ["Ba", "4a", 0, 0.1345, 0.3708], ["Ho", "4a", 0, 0.2122, 0.6646], ["In", "4a", 0, 0.451, 0.2408], ["S", "4a", 0, 0.0516, 0.6314], ["S", "4a", 0, 0.2894, 0.0281], ["S", "4a", 0, 0.3148, 0.3082], ["S", "4a", 0, 0.3571, 0.6822], ["S", "4a", 0, 0.4946, 0.9111]], "relaxed_in": "r²SCAN+rVV10", "starting_structure": "a calculated one from the Alexandria database"}, "values": {"electron_mass_mₑ": 0.35, "electron_masses_by_direction_mₑ": {"along a": 0.22, "along c": 0.39, "along b": 0.66}, "electron_density_of_states_mass_mₑ": 0.36, "effective_density_of_conduction_states_at_300_K_per_cm3": 5.5e+18, "conduction_bottom_at": "Γ", "distance_to_the_next_conduction_band_eV": 0.31, "hole_mass_mₑ": 1.4, "hole_masses_by_direction_mₑ": {"along b": 0.68, "along c": 3.0, "along a": 3.3}, "hole_density_of_states_mass_mₑ": 1.7, "effective_density_of_valence_states_at_300_K_per_cm3": 5.6e+19, "valence_top_at": "Γ", "distance_to_the_next_valence_band_eV": 0.0}, "ground_state": {"method": "r²SCAN+rVV10", "program": "our DFT code", "energy_above_hull_meV_per_atom": 5, "magnetic_order_without_4f_moments": "none"}, "run_times": {"this_property": ["Our DFT code, r²SCAN+rVV10 single point with band energies, 6 runs (18 atoms, 20 k-points): from 20 s (bands at 28 k-points) to 1.9 min (bands at 320 k-points) on 16 vCPUs (Intel Xeon), summing to 5.6 min.", "BoltzTraP2, band interpolation and Boltzmann transport (18 atoms, 8 bands, 339 irreducible k-points): 9 s on 4 vCPUs (AMD EPYC).", "Together these used 90 vCPU-minutes."]}}